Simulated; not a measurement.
{"formula": "CaAu2F8", "space_group": "I422", "property": "Raman spectrum", "method": {"name": "harmonic modes at Γ, from force constants, Born charges and Raman tensors by perturbation theory in r²SCAN, with Placzek's formula for a powder's areas at 532 nm and 300 K, off resonance", "program": "The DFT code, with our own scripts for the modes, their symmetries and their areas", "known_error": "In our tests on 40 insulators, half of 110 measured Raman lines were met within 1.4%, and nine in ten within 7%; the line of largest area was the one that is measured strongest in 8 of 10 crystals (whose spectra we took from memory), and no efficiency was set against a measured one."}, "notes": ["Strongest means of largest area. Widths aren't calculated, and a narrow line may stand taller.", "Only a few kinds of bond are examined in naming a mode's motion, so it may also stretch others.", "Stability away from Γ wasn't calculated.", "The values leave out spin–orbit coupling.", "The remaining notes are on the crystal's structure and ground state.", "In our tests on compounds of Rh, Ir, Pd, Pt or Au with oxygen or a halogen, the gap in r²SCAN was typically 30 to 50% narrower than HSE06's, which may itself be too wide."], "caution": "Some of these results are doubtful; see the notes after them.", "structure": {"cell": {"a": 5.62, "c": 10.505}, "sites": [["Ca", "2a", 0, 0, 0], ["Au", "4d", 0, 0.5, 0.25], ["F", "16k", 0.1642, 0.3173, 0.8793]], "relaxed_in": "r²SCAN", "starting_structure": "a calculated one, made by putting other elements into a structure from the Materials Project or the Crystallography Open Database and relaxing it with the learned potential PET-OMat"}, "values": {"lines_allowed_by_symmetry": 18, "strongest_line_cm-1": 578, "strongest_line_percent_of_area": 46, "strongest_line_efficiency_1e-9_per_cm_per_sr": 230, "total_efficiency_1e-9_per_cm_per_sr": 500, "lines": [{"frequency_cm-1": 53, "symmetry": "B1", "area_percent_of_strongest": 1, "kinetic_energy_and_motion": "Au 68%, F 32%; shifts AuF₄ groups"}, {"frequency_cm-1": 94, "symmetry": "E", "area_percent_of_strongest": "<1", "kinetic_energy_and_motion": "Au 81%, F 18%; shifts AuF₄ groups"}, {"frequency_cm-1": 109, "symmetry": "E", "area_percent_of_strongest": 3, "kinetic_energy_and_motion": "F 99%; turns AuF₄ groups"}, {"frequency_cm-1": 138, "symmetry": "B1", "area_percent_of_strongest": 17, "kinetic_energy_and_motion": "F 92%; turns AuF₄ groups"}, {"frequency_cm-1": 163, "symmetry": "E", "area_percent_of_strongest": 10, "kinetic_energy_and_motion": "F 88%; turns AuF₄ groups"}, {"frequency_cm-1": 188, "symmetry": "E", "area_percent_of_strongest": 7, "kinetic_energy_and_motion": "Ca 61%, F 25%"}, {"frequency_cm-1": 207, "symmetry": "B2", "area_percent_of_strongest": 4, "kinetic_energy_and_motion": "F 100%; bends AuF₄ groups"}, {"frequency_cm-1": 228, "symmetry": "A1", "area_percent_of_strongest": 20, "kinetic_energy_and_motion": "F 100%; bends AuF₄ groups"}, {"frequency_cm-1": 238, "symmetry": "B2", "area_percent_of_strongest": 6, "kinetic_energy_and_motion": "F 100%; bends AuF₄ groups"}, {"frequency_cm-1": 253, "symmetry": "E", "area_percent_of_strongest": "<1", "kinetic_energy_and_motion": "F 88%; bends AuF₄ groups"}, {"frequency_cm-1": 269, "symmetry": "B1", "area_percent_of_strongest": "<1", "kinetic_energy_and_motion": "F 93%; bends AuF₄ groups"}, {"frequency_cm-1": 282, "symmetry": "A1", "area_percent_of_strongest": 2, "kinetic_energy_and_motion": "F 100%; bends AuF₄ groups"}, {"frequency_cm-1": 284, "symmetry": "E", "area_percent_of_strongest": "<1", "kinetic_energy_and_motion": "F 74%, Ca 21%; bends AuF₄ groups"}, {"frequency_cm-1": 549, "symmetry": "E", "area_percent_of_strongest": 30, "kinetic_energy_and_motion": "F 100%; stretches Au–F antisymmetrically"}, {"frequency_cm-1": 568, "symmetry": "B1", "area_percent_of_strongest": "<1", "kinetic_energy_and_motion": "F 83%, Au 17%; stretches Au–F antisymmetrically"}, {"frequency_cm-1": 570, "symmetry": "E", "area_percent_of_strongest": "<1", "kinetic_energy_and_motion": "F 83%, Au 17%; stretches Au–F antisymmetrically"}, {"frequency_cm-1": 578, "symmetry": "A1", "area_percent_of_strongest": 100, "kinetic_energy_and_motion": "F 100%; stretches Au–F symmetrically"}, {"frequency_cm-1": 583, "symmetry": "B2", "area_percent_of_strongest": 15, "kinetic_energy_and_motion": "F 100%; stretches Au–F symmetrically"}], "optical_modes_by_where_symmetry_allows_them": {"Raman": "3A1 + 4B1 + 3B2", "infrared": "4A2", "Raman and infrared": "8E"}, "mean_electronic_permittivity": 2.55}, "ground_state": {"method": "r²SCAN", "program": "dft", "energy_above_hull_meV_per_atom": 15, "magnetic_order": "none"}, "notes_on_the_results": {"notes": ["In the vibration at 578 cm⁻¹, with the largest move of an atom taken as 0.1 Å, the first-order changes of length include +0.10 Å for Au–F (1.94 Å long) and −0.06 Å for Ca–F (2.37 Å long).", "With a least direct gap of only 2.54 eV in r²SCAN, the Raman strengths are rough, and in our test a gap of 1.2 eV gave ZnO the wrong strongest line. They grow fast as a gap narrows, so any error in the gap shows in them, and a laser of 2.33 eV that is near the real gap, or above it, gives other strengths, by resonance.", "Polar modes are given at their transverse frequencies, with only the Raman area that is scattered within about 15 cm⁻¹ of those. Their longitudinal and oblique waves scatter at other frequencies, up to 631 cm⁻¹, and are left out of the lines, the total and the shares.", "The remaining notes are on the crystal's structure and ground state.", "The crystal lies 15 meV per atom above another structure of this formula, one built by analogy with a form of CdAu₂F₈, in space group P4/mcc."]}, "run_times": {"this_property": ["r²SCAN DFPT Γ-point phonons, permittivity and Born charges with their ground state (11 atoms, 5×5×5 k-mesh, further k-points of its own for the field's response): 25 s on 16 vCPUs (AMD EPYC).", "r²SCAN DFPT Raman tensors and χ⁽²⁾ with their ground state (11 atoms, 4×4×4 k-mesh, further k-points of its own for the field's response): 42 s on 16 vCPUs (AMD EPYC).", "Together these used 18 vCPU-minutes."]}}